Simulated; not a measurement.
{"material": "amorphous Ga₀.₈La₀.₂O₁.₅ on 4H-SiC", "family": "amorphous insulators on GaN and silicon carbide", "design": {"channel": "4H-SiC", "host": "Ga", "guest": "La", "share": 0.2, "nitrogen": 0}, "what": "one periodic stack of amorphous Ga₀.₈La₀.₂O₁.₅ and 4H-SiC(0001), with two interfaces", "formula": "Ga35La9C120H24O78Si120", "method": "Quenched from the melt with the learned potential PET-MAD, and partly relaxed in r²SCAN with the channel's inner planes held. The barriers use this stack's line-up, HSE06 edges for the channel, and dielectric-dependent PBE0 edges for the vibrating glass. The channel is two mirrored halves, whose backs are capped with hydrogen and face each other across a gap.", "check_against_measurements": {"summary": "Barriers for holes were compared with 18 photoemission values from three groups, mostly of simple oxides on GaN. A change of insulator within one group's values was 0.63 eV off, against 1.03 eV for predicting no change, but among the metal oxides alone it was hardly better than predicting no change. Barriers for electrons failed the same check (1.6 eV off, no better than no change), and oxynitrides, the interface's own dipole and the other properties are unchecked.", "properties": {"barrier for holes": {"bar": "missed, with an error in a change of 0.63 eV, where 0.5 was allowed and predicting no change gives 1.03", "least_change_taken_as_resolved": "0.65 eV"}}, "failed": {"barrier for electrons": "an error in a change of 1.63 eV, against a bar of 0.50 and 1.60 for predicting no change"}}, "known_limit": "Against 12 measured cases on GaN and SiC, ten of this method's conduction edges were within about 0.8 eV, as often high as low. MgO's was about 3 eV too low, and that of an oxide of Al and Ti 1.5 eV too high. So a change in the barrier for electrons between insulators was no better than predicting none.", "caveats": ["By our own rule, a cell is partly crystallised if its cations' strongest Bragg peak is over half a perfect crystal's. Glassy ones have 0.15 to 0.4 of it, and some lie between.", "The hybrid's gaps of these glasses can miss those of real films by about 2 eV either way. Silica's is 9.9 eV against a measured 8.9 (Afanas'ev and Stesmans, 2000), and MgO's barriers on GaN are 2.3 eV for holes and 0.1 for electrons, against a measured 1.2 and 2.8 (Supardan and colleagues, 2019)."], "quench_ps": 14.1, "partly_crystallised": false, "strongest_bragg_peak_of_the_cations": 0.22, "barriers_ev": {"electrons": -0.471, "holes": 2.39}, "r2scan_gap_at_one_k_point_ev": 2.2, "largest_force_left_ev_angstrom": 0.05, "structure_from_learned_potential": {"lattice_angstrom": [[9.228, 5.328, 0.0], [-9.228, 5.328, 0.0], [0.0, 0.0, 45.505]], "sites_fractional": [["Si", 0.0013, 0.503, 0.603], ["Si", 0.1652, 0.8341, 0.6026], ["Si", 0.9947, 0.0007, 0.6033], ["Si", 0.1626, 0.3336, 0.602], ["Si", 0.3321, 0.6704, 0.6011], ["Si", 0.3307, 0.1691, 0.6025], ["Si", 0.4996, 0.5015, 0.6012], ["Si", 0.6666, 0.8337, 0.6024], ["Si", 0.4978, 0.0024, 0.6023], ["Si", 0.6633, 0.3346, 0.6022], ["Si", 0.8302, 0.667, 0.602], ["Si", 0.8333, 0.1669, 0.6038], ["C", 0.1657, 0.6686, 0.5878], ["C", 0.3308, 0.0017, 0.5886], ["C", 0.1628, 0.1664, 0.589], ["C", 0.3315, 0.5011, 0.5887], ["C", 0.5009, 0.836, 0.5886], ["C", 0.4976, 0.3345, 0.5878], ["C", 0.6656, 0.6676, 0.5878], ["C", 0.8306, 0.0001, 0.5884], ["C", 0.6665, 0.1685, 0.5894], ["C", 0.8328, 0.5012, 0.5892], ["C", 0.9979, 0.8346, 0.5894], ["C", 0.9979, 0.3351, 0.5887], ["Si", 0.1664, 0.6669, 0.5468], ["Si", 0.3327, 0.0003, 0.5471], ["Si", 0.1657, 0.1662, 0.5473], ["Si", 0.3328, 0.4999, 0.5469], ["Si", 0.5005, 0.8341, 0.547], ["Si", 0.4995, 0.3333, 0.5467], ["Si", 0.6667, 0.6669, 0.5467], ["Si", 0.8328, 1.0, 0.5472], ["Si", 0.6668, 0.1669, 0.5475], ["Si", 0.8333, 0.5001, 0.5473], ["Si", 0.9997, 0.8338, 0.5474], ["Si", 0.9994, 0.3336, 0.5472], ["C", 0.1667, 0.5, 0.5332], ["C", 0.3333, 0.8333, 0.5332], ["C", 0.1667, 1.0, 0.5332], ["C", 0.3333, 0.3333, 0.5332], ["C", 0.5, 0.6667, 0.5332], ["C", 0.5, 0.1667, 0.5332], ["C", 0.6667, 0.5, 0.5332], ["C", 0.8333, 0.8333, 0.5332], ["C", 0.6667, 1.0, 0.5332], ["C", 0.8333, 0.3333, 0.5332], ["C", 0.0, 0.6667, 0.5332], ["C", 0.0, 0.1667, 0.5332], ["Si", 0.1667, 0.5, 0.4916], ["Si", 0.3333, 0.8333, 0.4916], ["Si", 0.1667, 1.0, 0.4916], ["Si", 0.3333, 0.3333, 0.4916], ["Si", 0.5, 0.6667, 0.4916], ["Si", 0.5, 0.1667, 0.4916], ["Si", 0.6667, 0.5, 0.4916], ["Si", 0.8333, 0.8333, 0.4916], ["Si", 0.6667, 1.0, 0.4916], ["Si", 0.8333, 0.3333, 0.4916], ["Si", 0.0, 0.6667, 0.4916], ["Si", 0.0, 0.1667, 0.4916], ["C", 0.1667, 0.6667, 0.4777], ["C", 0.3333, 0.0, 0.4777], ["C", 0.1667, 0.1667, 0.4777], ["C", 0.3333, 0.5, 0.4777], ["C", 0.5, 0.8333, 0.4777], ["C", 0.5, 0.3333, 0.4777], ["C", 0.6667, 0.6667, 0.4777], ["C", 0.8333, 0.0, 0.4777], ["C", 0.6667, 0.1667, 0.4777], ["C", 0.8333, 0.5, 0.4777], ["C", 0.0, 0.8333, 0.4777], ["C", 0.0, 0.3333, 0.4777], ["Si", 0.1667, 0.6667, 0.4362], ["Si", 0.3333, 0.0, 0.4362], ["Si", 0.1667, 0.1667, 0.4362], ["Si", 0.3333, 0.5, 0.4362], ["Si", 0.5, 0.8333, 0.4362], ["Si", 0.5, 0.3333, 0.4362], ["Si", 0.6667, 0.6667, 0.4362], ["Si", 0.8333, 0.0, 0.4362], ["Si", 0.6667, 0.1667, 0.4362], ["Si", 0.8333, 0.5, 0.4362], ["Si", 0.0, 0.8333, 0.4362], ["Si", 0.0, 0.3333, 0.4362], ["C", 1.0, 0.5, 0.4225], ["C", 0.1667, 0.8333, 0.4225], ["C", 0.0, 0.0, 0.4225], ["C", 0.1667, 0.3333, 0.4225], ["C", 0.3333, 0.6667, 0.4225], ["C", 0.3333, 0.1667, 0.4225], ["C", 0.5, 0.5, 0.4225], ["C", 0.6667, 0.8333, 0.4225], ["C", 0.5, 1.0, 0.4225], ["C", 0.6667, 0.3333, 0.4225], ["C", 0.8333, 0.6667, 0.4225], ["C", 0.8333, 0.1667, 0.4225], ["Si", 1.0, 0.5, 0.3809], ["Si", 0.1667, 0.8333, 0.3809], ["Si", 0.0, 0.0, 0.3809], ["Si", 0.1667, 0.3333, 0.3809], ["Si", 0.3333, 0.6667, 0.3809], ["Si", 0.3333, 0.1667, 0.3809], ["Si", 0.5, 0.5, 0.3809], ["Si", 0.6667, 0.8333, 0.3809], ["Si", 0.5, 1.0, 0.3809], ["Si", 0.6667, 0.3333, 0.3809], ["Si", 0.8333, 0.6667, 0.3809], ["Si", 0.8333, 0.1667, 0.3809], ["C", 0.1667, 0.6667, 0.367], ["C", 0.3333, 0.0, 0.367], ["C", 0.1667, 0.1667, 0.367], ["C", 0.3333, 0.5, 0.367], ["C", 0.5, 0.8333, 0.367], ["C", 0.5, 0.3333, 0.367], ["C", 0.6667, 0.6667, 0.367], ["C", 0.8333, 0.0, 0.367], ["C", 0.6667, 0.1667, 0.367], ["C", 0.8333, 0.5, 0.367], ["C", 0.0, 0.8333, 0.367], ["C", 0.0, 0.3333, 0.367], ["H", 0.1667, 0.6667, 0.3435], ["H", 0.3333, 0.0, 0.3435], ["H", 0.1667, 0.1667, 0.3435], ["H", 0.3333, 0.5, 0.3435], ["H", 0.5, 0.8333, 0.3435], ["H", 0.5, 0.3333, 0.3435], ["H", 0.6667, 0.6667, 0.3435], ["H", 0.8333, 0.0, 0.3435], ["H", 0.6667, 0.1667, 0.3435], ["H", 0.8333, 0.5, 0.3435], ["H", 0.0, 0.8333, 0.3435], ["H", 0.0, 0.3333, 0.3435], ["Si", 0.9983, 0.5043, 0.0009], ["Si", 0.1679, 0.8371, 0.0011], ["Si", 0.002, 0.0009, 0.0021], ["Si", 0.1676, 0.3358, 0.9998], ["Si", 0.3324, 0.6705, 0.9975], ["Si", 0.3306, 0.1704, 0.0015], ["Si", 0.496, 0.4993, 0.9984], ["Si", 0.6654, 0.8341, 0.0007], ["Si", 0.5013, 0.0034, 0.9985], ["Si", 0.6633, 0.3322, 0.9991], ["Si", 0.8323, 0.6651, 0.0003], ["Si", 0.8357, 0.1712, 0.0001], ["C", 0.1671, 0.6698, 0.0137], ["C", 0.3347, 0.0038, 0.0135], ["C", 0.1657, 0.1691, 0.0148], ["C", 0.333, 0.5034, 0.0129], ["C", 0.4992, 0.8358, 0.0128], ["C", 0.4985, 0.3353, 0.0137], ["C", 0.6645, 0.6657, 0.0128], ["C", 0.8337, 0.0021, 0.0139], ["C", 0.6674, 0.1677, 0.0132], ["C", 0.8295, 0.4986, 0.014], ["C", 0.999, 0.8328, 0.0145], ["C", 0.0012, 0.3372, 0.0133], ["Si", 0.1671, 0.6672, 0.0552], ["Si", 0.334, 0.0007, 0.0553], ["Si", 0.1668, 0.1675, 0.0559], ["Si", 0.3335, 0.501, 0.0547], ["Si", 0.4995, 0.8337, 0.0548], ["Si", 0.4999, 0.334, 0.0552], ["Si", 0.6658, 0.6659, 0.055], ["Si", 0.8331, 0.0004, 0.0556], ["Si", 0.6667, 0.1667, 0.055], ["Si", 0.8323, 0.4994, 0.0554], ["Si", 0.9997, 0.8328, 0.0558], ["Si", 0.0003, 0.3341, 0.0552], ["C", 0.1667, 0.5, 0.069], ["C", 0.3333, 0.8333, 0.069], ["C", 0.1667, 1.0, 0.069], ["C", 0.3333, 0.3333, 0.069], ["C", 0.5, 0.6667, 0.069], ["C", 0.5, 0.1667, 0.069], ["C", 0.6667, 0.5, 0.069], ["C", 0.8333, 0.8333, 0.069], ["C", 0.6667, 1.0, 0.069], ["C", 0.8333, 0.3333, 0.069], ["C", 0.0, 0.6667, 0.069], ["C", 0.0, 0.1667, 0.069], ["Si", 0.1667, 0.5, 0.1107], ["Si", 0.3333, 0.8333, 0.1107], ["Si", 0.1667, 1.0, 0.1107], ["Si", 0.3333, 0.3333, 0.1107], ["Si", 0.5, 0.6667, 0.1107], ["Si", 0.5, 0.1667, 0.1107], ["Si", 0.6667, 0.5, 0.1107], ["Si", 0.8333, 0.8333, 0.1107], ["Si", 0.6667, 1.0, 0.1107], ["Si", 0.8333, 0.3333, 0.1107], ["Si", 0.0, 0.6667, 0.1107], ["Si", 0.0, 0.1667, 0.1107], ["C", 0.1667, 0.6667, 0.1245], ["C", 0.3333, 0.0, 0.1245], ["C", 0.1667, 0.1667, 0.1245], ["C", 0.3333, 0.5, 0.1245], ["C", 0.5, 0.8333, 0.1245], ["C", 0.5, 0.3333, 0.1245], ["C", 0.6667, 0.6667, 0.1245], ["C", 0.8333, 0.0, 0.1245], ["C", 0.6667, 0.1667, 0.1245], ["C", 0.8333, 0.5, 0.1245], ["C", 0.0, 0.8333, 0.1245], ["C", 0.0, 0.3333, 0.1245], ["Si", 0.1667, 0.6667, 0.166], ["Si", 0.3333, 0.0, 0.166], ["Si", 0.1667, 0.1667, 0.166], ["Si", 0.3333, 0.5, 0.166], ["Si", 0.5, 0.8333, 0.166], ["Si", 0.5, 0.3333, 0.166], ["Si", 0.6667, 0.6667, 0.166], ["Si", 0.8333, 0.0, 0.166], ["Si", 0.6667, 0.1667, 0.166], ["Si", 0.8333, 0.5, 0.166], ["Si", 0.0, 0.8333, 0.166], ["Si", 0.0, 0.3333, 0.166], ["C", 1.0, 0.5, 0.1797], ["C", 0.1667, 0.8333, 0.1797], ["C", 0.0, 0.0, 0.1797], ["C", 0.1667, 0.3333, 0.1797], ["C", 0.3333, 0.6667, 0.1797], ["C", 0.3333, 0.1667, 0.1797], ["C", 0.5, 0.5, 0.1797], ["C", 0.6667, 0.8333, 0.1797], ["C", 0.5, 1.0, 0.1797], ["C", 0.6667, 0.3333, 0.1797], ["C", 0.8333, 0.6667, 0.1797], ["C", 0.8333, 0.1667, 0.1797], ["Si", 1.0, 0.5, 0.2213], ["Si", 0.1667, 0.8333, 0.2213], ["Si", 0.0, 0.0, 0.2213], ["Si", 0.1667, 0.3333, 0.2213], ["Si", 0.3333, 0.6667, 0.2213], ["Si", 0.3333, 0.1667, 0.2213], ["Si", 0.5, 0.5, 0.2213], ["Si", 0.6667, 0.8333, 0.2213], ["Si", 0.5, 1.0, 0.2213], ["Si", 0.6667, 0.3333, 0.2213], ["Si", 0.8333, 0.6667, 0.2213], ["Si", 0.8333, 0.1667, 0.2213], ["C", 0.1667, 0.6667, 0.2352], ["C", 0.3333, 0.0, 0.2352], ["C", 0.1667, 0.1667, 0.2352], ["C", 0.3333, 0.5, 0.2352], ["C", 0.5, 0.8333, 0.2352], ["C", 0.5, 0.3333, 0.2352], ["C", 0.6667, 0.6667, 0.2352], ["C", 0.8333, 0.0, 0.2352], ["C", 0.6667, 0.1667, 0.2352], ["C", 0.8333, 0.5, 0.2352], ["C", 0.0, 0.8333, 0.2352], ["C", 0.0, 0.3333, 0.2352], ["H", 0.1667, 0.6667, 0.2587], ["H", 0.3333, 0.0, 0.2587], ["H", 0.1667, 0.1667, 0.2587], ["H", 0.3333, 0.5, 0.2587], ["H", 0.5, 0.8333, 0.2587], ["H", 0.5, 0.3333, 0.2587], ["H", 0.6667, 0.6667, 0.2587], ["H", 0.8333, 0.0, 0.2587], ["H", 0.6667, 0.1667, 0.2587], ["H", 0.8333, 0.5, 0.2587], ["H", 0.0, 0.8333, 0.2587], ["H", 0.0, 0.3333, 0.2587], ["Ga", 0.8287, 0.9805, 0.7327], ["O", 0.5683, 0.464, 0.7417], ["O", 0.2377, 0.5727, 0.8563], ["O", 0.9359, 0.1691, 0.7511], ["Ga", 0.1507, 0.5043, 0.6684], ["O", 0.644, 0.6589, 0.6853], ["O", 0.5462, 0.7944, 0.8281], ["O", 0.8514, 0.1715, 0.9635], ["O", 0.662, 0.0184, 0.7314], ["O", 0.5353, 0.6902, 0.8866], ["La", 0.367, 0.8231, 0.9201], ["Ga", 0.4892, 0.6695, 0.6617], ["O", 0.8277, 0.9505, 0.8564], ["O", 0.5776, 0.2969, 0.856], ["Ga", 0.6139, 0.2128, 0.8178], ["O", 0.5953, 0.988, 0.8845], ["Ga", 0.989, 0.1763, 0.6645], ["O", 0.157, 0.3298, 0.6382], ["Ga", 0.001, 0.5792, 0.7889], ["O", 0.3315, 0.6829, 0.9622], ["O", 0.1636, 0.8244, 0.6386], ["O", 0.9585, 0.221, 0.8827], ["O", 0.6461, 0.1204, 0.7838], ["Ga", 0.5868, 0.633, 0.7243], ["O", 0.9871, 0.9557, 0.7437], ["Ga", 0.0103, 0.6822, 0.9446], ["O", 0.4851, 0.3318, 0.6821], ["O", 0.8237, 0.9931, 0.6899], ["O", 0.6597, 0.1796, 0.6835], ["O", 0.6479, 0.319, 0.9636], ["Ga", 0.9269, 0.8211, 0.7728], ["O", 0.4867, 0.8238, 0.6831], ["Ga", 0.7568, 0.1665, 0.8779], ["O", 0.8238, 0.5132, 0.6837], ["La", 0.6054, 0.5184, 0.8355], ["Ga", 0.6431, 0.0028, 0.6895], ["O", 0.4627, 0.8021, 0.7742], ["O", 0.0925, 0.9275, 0.7984], ["O", 0.6449, 0.3803, 0.7974], ["Ga", 0.2843, 0.0594, 0.7853], ["O", 0.4868, 0.3136, 0.9152], ["O", 0.3622, 0.0048, 0.6851], ["O", 0.7766, 0.3093, 0.9041], ["Ga", 0.8432, 0.0066, 0.9501], ["O", 0.5177, 0.567, 0.7933], ["O", 0.3378, 0.681, 0.6372], ["Ga", 0.6123, 0.7693, 0.7901], ["O", 0.2697, 0.8712, 0.8682], ["O", 0.9911, 0.3406, 0.6869], ["O", 0.1636, 0.6764, 0.6839], ["Ga", 0.6537, 0.4897, 0.6642], ["O", 0.3796, 0.3911, 0.855], ["Ga", 0.2975, 0.6186, 0.7612], ["O", 0.9938, 0.5149, 0.9651], ["O", 0.4037, 0.0794, 0.8173], ["Ga", 0.1497, 0.9961, 0.9374], ["O", 0.0049, 0.0018, 0.9657], ["Ga", 0.4016, 0.428, 0.7656], ["La", 0.1774, 0.0094, 0.708], ["Ga", 0.8154, 0.2378, 0.7631], ["O", 0.1541, 0.143, 0.9132], ["O", 0.7827, 0.3513, 0.7367], ["O", 0.0141, 0.5176, 0.6389], ["O", 0.8804, 0.629, 0.7687], ["Ga", 0.9623, 0.9765, 0.8257], ["O", 0.9737, 0.8178, 0.6846], ["Ga", 0.977, 0.0526, 0.8874], ["O", 0.285, 0.4556, 0.913], ["O", 0.505, 0.5093, 0.6376], ["O", 0.8083, 0.824, 0.803], ["O", 0.9335, 0.3836, 0.7888], ["Ga", 0.3173, 0.3283, 0.6655], ["O", 0.7023, 0.7886, 0.7491], ["Ga", 0.8233, 0.348, 0.695], ["O", 0.9771, 0.9994, 0.6394], ["La", 0.3302, 0.1326, 0.8711], ["O", 0.8391, 0.6611, 0.9641], ["O", 0.075, 0.9916, 0.8597], ["O", 0.6665, 0.8177, 0.6389], ["La", 0.3163, 0.7873, 0.8259], ["O", 0.0994, 0.6346, 0.9135], ["Ga", 0.659, 0.3778, 0.8928], ["O", 0.1491, 0.1882, 0.6858], ["Ga", 0.9979, 0.6726, 0.6652], ["O", 0.486, 0.0038, 0.638], ["Ga", 0.4854, 0.1738, 0.9443], ["O", 0.7697, 0.2214, 0.8391], ["O", 0.0323, 0.6155, 0.8285], ["O", 0.3358, 0.181, 0.6384], ["Ga", 0.3253, 0.3427, 0.9385], ["O", 0.8232, 0.9421, 0.9133], ["La", 0.6832, 0.6745, 0.9263], ["O", 0.7492, 0.5742, 0.8856], ["O", 0.8234, 0.6657, 0.6387], ["Ga", 0.8343, 0.8398, 0.6636], ["Ga", 0.1003, 0.2277, 0.7742], ["O", 0.6789, 0.8423, 0.9644], ["O", 0.1836, 0.6856, 0.7744], ["Ga", 0.4939, 0.1701, 0.6626], ["Ga", 0.3282, 0.8393, 0.6637], ["O", 0.843, 0.163, 0.6392], ["O", 0.3948, 0.5612, 0.7366], ["O", 0.4885, 0.493, 0.962], ["O", 0.3239, 0.5039, 0.6781], ["O", 0.3532, 0.0063, 0.7531], ["La", 0.0234, 0.7312, 0.873], ["O", 0.0309, 0.1619, 0.8113], ["O", 0.3218, 0.1746, 0.9644], ["O", 0.164, 0.8441, 0.9646], ["O", 0.0021, 0.8236, 0.9192], ["O", 0.1716, 0.3307, 0.9639], ["Ga", 0.6341, 0.8609, 0.8639], ["Ga", 0.5118, 0.984, 0.7573], ["La", 0.0377, 0.3892, 0.9266], ["O", 0.6484, 0.3368, 0.638], ["O", 0.3344, 0.0259, 0.9199], ["O", 0.2734, 0.2199, 0.7678], ["Ga", 0.3547, 0.5228, 0.8761], ["Ga", 0.7119, 0.4486, 0.7596], ["O", 0.4973, 0.0131, 0.9623], ["La", 0.0315, 0.365, 0.8345], ["O", 0.2216, 0.4302, 0.7797]]}, "structure_after_r2scan": {"lattice_angstrom": [[9.228, 5.328, 0.0], [-9.228, 5.328, 0.0], [0.0, 0.0, 45.505]], "sites_fractional": [["Si", 0.0019, 0.5009, 0.6028], ["Si", 0.1662, 0.832, 0.6026], ["Si", 0.9957, 0.9986, 0.603], ["Si", 0.1635, 0.3322, 0.6018], ["Si", 0.3327, 0.6681, 0.601], ["Si", 0.3318, 0.1672, 0.6024], ["Si", 0.5002, 0.4993, 0.6011], ["Si", 0.6672, 0.8314, 0.6024], ["Si", 0.4983, 0.0003, 0.6021], ["Si", 0.6641, 0.3323, 0.6021], ["Si", 0.8307, 0.6646, 0.6018], ["Si", 0.834, 0.1646, 0.6038], ["C", 0.1664, 0.6668, 0.5879], ["C", 0.3314, 0.0, 0.5886], ["C", 0.1638, 0.1651, 0.5891], ["C", 0.3322, 0.4994, 0.5887], ["C", 0.5013, 0.8341, 0.5888], ["C", 0.4985, 0.3327, 0.5878], ["C", 0.6661, 0.6657, 0.5879], ["C", 0.8312, 0.9983, 0.5885], ["C", 0.6672, 0.1665, 0.5895], ["C", 0.8332, 0.4991, 0.5892], ["C", 0.9987, 0.8327, 0.5895], ["C", 0.9984, 0.3331, 0.5888], ["Si", 0.1666, 0.6666, 0.5468], ["Si", 0.3327, 0.9999, 0.5471], ["Si", 0.1658, 0.166, 0.5472], ["Si", 0.3329, 0.4996, 0.5469], ["Si", 0.5007, 0.8338, 0.547], ["Si", 0.4996, 0.3331, 0.5467], ["Si", 0.6668, 0.6666, 0.5467], ["Si", 0.8327, 0.9996, 0.5472], ["Si", 0.667, 0.1666, 0.5475], ["Si", 0.8334, 0.4997, 0.5472], ["Si", 0.9998, 0.8334, 0.5474], ["Si", 0.9994, 0.3332, 0.5472], ["C", 0.1667, 0.5, 0.5332], ["C", 0.3333, 0.8333, 0.5332], ["C", 0.1667, 1.0, 0.5332], ["C", 0.3333, 0.3333, 0.5332], ["C", 0.5, 0.6667, 0.5332], ["C", 0.5, 0.1667, 0.5332], ["C", 0.6667, 0.5, 0.5332], ["C", 0.8333, 0.8333, 0.5332], ["C", 0.6667, 1.0, 0.5332], ["C", 0.8333, 0.3333, 0.5332], ["C", 0.0, 0.6667, 0.5332], ["C", 0.0, 0.1667, 0.5332], ["Si", 0.1667, 0.5, 0.4916], ["Si", 0.3333, 0.8333, 0.4916], ["Si", 0.1667, 1.0, 0.4916], ["Si", 0.3333, 0.3333, 0.4916], ["Si", 0.5, 0.6667, 0.4916], ["Si", 0.5, 0.1667, 0.4916], ["Si", 0.6667, 0.5, 0.4916], ["Si", 0.8333, 0.8333, 0.4916], ["Si", 0.6667, 1.0, 0.4916], ["Si", 0.8333, 0.3333, 0.4916], ["Si", 0.0, 0.6667, 0.4916], ["Si", 0.0, 0.1667, 0.4916], ["C", 0.1667, 0.6667, 0.4777], ["C", 0.3333, 0.0, 0.4777], ["C", 0.1667, 0.1667, 0.4777], ["C", 0.3333, 0.5, 0.4777], ["C", 0.5, 0.8333, 0.4777], ["C", 0.5, 0.3333, 0.4777], ["C", 0.6667, 0.6667, 0.4777], ["C", 0.8333, 0.0, 0.4777], ["C", 0.6667, 0.1667, 0.4777], ["C", 0.8333, 0.5, 0.4777], ["C", 0.0, 0.8333, 0.4777], ["C", 0.0, 0.3333, 0.4777], ["Si", 0.1667, 0.6667, 0.4362], ["Si", 0.3333, 0.0, 0.4362], ["Si", 0.1667, 0.1667, 0.4362], ["Si", 0.3333, 0.5, 0.4362], ["Si", 0.5, 0.8333, 0.4362], ["Si", 0.5, 0.3333, 0.4362], ["Si", 0.6667, 0.6667, 0.4362], ["Si", 0.8333, 0.0, 0.4362], ["Si", 0.6667, 0.1667, 0.4362], ["Si", 0.8333, 0.5, 0.4362], ["Si", 0.0, 0.8333, 0.4362], ["Si", 0.0, 0.3333, 0.4362], ["C", 1.0, 0.5, 0.4225], ["C", 0.1667, 0.8333, 0.4225], ["C", 0.0, 0.0, 0.4225], ["C", 0.1667, 0.3333, 0.4225], ["C", 0.3333, 0.6667, 0.4225], ["C", 0.3333, 0.1667, 0.4225], ["C", 0.5, 0.5, 0.4225], ["C", 0.6667, 0.8333, 0.4225], ["C", 0.5, 1.0, 0.4225], ["C", 0.6667, 0.3333, 0.4225], ["C", 0.8333, 0.6667, 0.4225], ["C", 0.8333, 0.1667, 0.4225], ["Si", 1.0, 0.5, 0.3809], ["Si", 0.1667, 0.8333, 0.3809], ["Si", 0.0, 0.0, 0.3809], ["Si", 0.1667, 0.3333, 0.3809], ["Si", 0.3333, 0.6667, 0.3809], ["Si", 0.3333, 0.1667, 0.3809], ["Si", 0.5, 0.5, 0.3809], ["Si", 0.6667, 0.8333, 0.3809], ["Si", 0.5, 1.0, 0.3809], ["Si", 0.6667, 0.3333, 0.3809], ["Si", 0.8333, 0.6667, 0.3809], ["Si", 0.8333, 0.1667, 0.3809], ["C", 0.1667, 0.6667, 0.367], ["C", 0.3333, 0.0, 0.367], ["C", 0.1667, 0.1667, 0.367], ["C", 0.3333, 0.5, 0.367], ["C", 0.5, 0.8333, 0.367], ["C", 0.5, 0.3333, 0.367], ["C", 0.6667, 0.6667, 0.367], ["C", 0.8333, 0.0, 0.367], ["C", 0.6667, 0.1667, 0.367], ["C", 0.8333, 0.5, 0.367], ["C", 0.0, 0.8333, 0.367], ["C", 0.0, 0.3333, 0.367], ["H", 0.1667, 0.6667, 0.3435], ["H", 0.3333, 0.0, 0.3435], ["H", 0.1667, 0.1667, 0.3435], ["H", 0.3333, 0.5, 0.3435], ["H", 0.5, 0.8333, 0.3435], ["H", 0.5, 0.3333, 0.3435], ["H", 0.6667, 0.6667, 0.3435], ["H", 0.8333, 0.0, 0.3435], ["H", 0.6667, 0.1667, 0.3435], ["H", 0.8333, 0.5, 0.3435], ["H", 0.0, 0.8333, 0.3435], ["H", 0.0, 0.3333, 0.3435], ["Si", 0.9991, 0.5013, 0.0009], ["Si", 0.1686, 0.8349, 0.0011], ["Si", 0.0032, 0.9989, 0.0018], ["Si", 0.1692, 0.3342, 0.9999], ["Si", 0.3333, 0.6682, 0.9977], ["Si", 0.3322, 0.1692, 0.0013], ["Si", 0.499, 0.499, 0.9987], ["Si", 0.6663, 0.8319, 0.0003], ["Si", 0.5024, 0.0011, 0.9987], ["Si", 0.6648, 0.3304, 0.9992], ["Si", 0.8342, 0.6633, 0.0005], ["Si", 0.8368, 0.1688, 0.9998], ["C", 0.1677, 0.6678, 0.0137], ["C", 0.3354, 0.0023, 0.0133], ["C", 0.1667, 0.1672, 0.0146], ["C", 0.3346, 0.502, 0.013], ["C", 0.5003, 0.8339, 0.0128], ["C", 0.4999, 0.3341, 0.0137], ["C", 0.6667, 0.6651, 0.0129], ["C", 0.8347, 0.0001, 0.0136], ["C", 0.6688, 0.166, 0.0132], ["C", 0.8309, 0.4968, 0.0141], ["C", 0.0004, 0.8317, 0.0145], ["C", 0.0021, 0.3349, 0.0133], ["Si", 0.1671, 0.6668, 0.0551], ["Si", 0.334, 0.0004, 0.0552], ["Si", 0.1669, 0.167, 0.0558], ["Si", 0.3337, 0.5006, 0.0547], ["Si", 0.4998, 0.8334, 0.0547], ["Si", 0.5, 0.3337, 0.0552], ["Si", 0.6661, 0.6657, 0.055], ["Si", 0.8332, 0.0, 0.0553], ["Si", 0.6671, 0.1663, 0.0549], ["Si", 0.8324, 0.499, 0.0554], ["Si", 0.9999, 0.8326, 0.0557], ["Si", 0.0004, 0.3337, 0.0551], ["C", 0.1667, 0.5, 0.069], ["C", 0.3333, 0.8333, 0.069], ["C", 0.1667, 1.0, 0.069], ["C", 0.3333, 0.3333, 0.069], ["C", 0.5, 0.6667, 0.069], ["C", 0.5, 0.1667, 0.069], ["C", 0.6667, 0.5, 0.069], ["C", 0.8333, 0.8333, 0.069], ["C", 0.6667, 1.0, 0.069], ["C", 0.8333, 0.3333, 0.069], ["C", 0.0, 0.6667, 0.069], ["C", 0.0, 0.1667, 0.069], ["Si", 0.1667, 0.5, 0.1107], ["Si", 0.3333, 0.8333, 0.1107], ["Si", 0.1667, 1.0, 0.1107], ["Si", 0.3333, 0.3333, 0.1107], ["Si", 0.5, 0.6667, 0.1107], ["Si", 0.5, 0.1667, 0.1107], ["Si", 0.6667, 0.5, 0.1107], ["Si", 0.8333, 0.8333, 0.1107], ["Si", 0.6667, 1.0, 0.1107], ["Si", 0.8333, 0.3333, 0.1107], ["Si", 0.0, 0.6667, 0.1107], ["Si", 0.0, 0.1667, 0.1107], ["C", 0.1667, 0.6667, 0.1245], ["C", 0.3333, 0.0, 0.1245], ["C", 0.1667, 0.1667, 0.1245], ["C", 0.3333, 0.5, 0.1245], ["C", 0.5, 0.8333, 0.1245], ["C", 0.5, 0.3333, 0.1245], ["C", 0.6667, 0.6667, 0.1245], ["C", 0.8333, 0.0, 0.1245], ["C", 0.6667, 0.1667, 0.1245], ["C", 0.8333, 0.5, 0.1245], ["C", 0.0, 0.8333, 0.1245], ["C", 0.0, 0.3333, 0.1245], ["Si", 0.1667, 0.6667, 0.166], ["Si", 0.3333, 0.0, 0.166], ["Si", 0.1667, 0.1667, 0.166], ["Si", 0.3333, 0.5, 0.166], ["Si", 0.5, 0.8333, 0.166], ["Si", 0.5, 0.3333, 0.166], ["Si", 0.6667, 0.6667, 0.166], ["Si", 0.8333, 0.0, 0.166], ["Si", 0.6667, 0.1667, 0.166], ["Si", 0.8333, 0.5, 0.166], ["Si", 0.0, 0.8333, 0.166], ["Si", 0.0, 0.3333, 0.166], ["C", 1.0, 0.5, 0.1797], ["C", 0.1667, 0.8333, 0.1797], ["C", 0.0, 0.0, 0.1797], ["C", 0.1667, 0.3333, 0.1797], ["C", 0.3333, 0.6667, 0.1797], ["C", 0.3333, 0.1667, 0.1797], ["C", 0.5, 0.5, 0.1797], ["C", 0.6667, 0.8333, 0.1797], ["C", 0.5, 1.0, 0.1797], ["C", 0.6667, 0.3333, 0.1797], ["C", 0.8333, 0.6667, 0.1797], ["C", 0.8333, 0.1667, 0.1797], ["Si", 1.0, 0.5, 0.2213], ["Si", 0.1667, 0.8333, 0.2213], ["Si", 0.0, 0.0, 0.2213], ["Si", 0.1667, 0.3333, 0.2213], ["Si", 0.3333, 0.6667, 0.2213], ["Si", 0.3333, 0.1667, 0.2213], ["Si", 0.5, 0.5, 0.2213], ["Si", 0.6667, 0.8333, 0.2213], ["Si", 0.5, 1.0, 0.2213], ["Si", 0.6667, 0.3333, 0.2213], ["Si", 0.8333, 0.6667, 0.2213], ["Si", 0.8333, 0.1667, 0.2213], ["C", 0.1667, 0.6667, 0.2352], ["C", 0.3333, 0.0, 0.2352], ["C", 0.1667, 0.1667, 0.2352], ["C", 0.3333, 0.5, 0.2352], ["C", 0.5, 0.8333, 0.2352], ["C", 0.5, 0.3333, 0.2352], ["C", 0.6667, 0.6667, 0.2352], ["C", 0.8333, 0.0, 0.2352], ["C", 0.6667, 0.1667, 0.2352], ["C", 0.8333, 0.5, 0.2352], ["C", 0.0, 0.8333, 0.2352], ["C", 0.0, 0.3333, 0.2352], ["H", 0.1667, 0.6667, 0.2587], ["H", 0.3333, 0.0, 0.2587], ["H", 0.1667, 0.1667, 0.2587], ["H", 0.3333, 0.5, 0.2587], ["H", 0.5, 0.8333, 0.2587], ["H", 0.5, 0.3333, 0.2587], ["H", 0.6667, 0.6667, 0.2587], ["H", 0.8333, 0.0, 0.2587], ["H", 0.6667, 0.1667, 0.2587], ["H", 0.8333, 0.5, 0.2587], ["H", 0.0, 0.8333, 0.2587], ["H", 0.0, 0.3333, 0.2587], ["Ga", 0.8324, 0.9668, 0.7322], ["O", 0.5752, 0.4533, 0.7419], ["O", 0.2465, 0.5569, 0.8547], ["O", 0.9403, 0.1531, 0.7513], ["Ga", 0.1543, 0.4989, 0.6676], ["O", 0.6469, 0.6519, 0.6853], ["O", 0.5551, 0.7888, 0.8274], ["O", 0.8543, 0.1675, 0.9631], ["O", 0.6673, 0.0074, 0.7311], ["O", 0.5415, 0.6791, 0.8863], ["La", 0.3726, 0.818, 0.9207], ["Ga", 0.4918, 0.6643, 0.6615], ["O", 0.8337, 0.9333, 0.8562], ["O", 0.5846, 0.2804, 0.8562], ["Ga", 0.6198, 0.1965, 0.8174], ["O", 0.6014, 0.9773, 0.884], ["Ga", 0.9933, 0.1725, 0.6638], ["O", 0.1587, 0.3292, 0.6383], ["Ga", 0.0037, 0.5636, 0.7893], ["O", 0.3329, 0.6777, 0.9623], ["O", 0.1654, 0.8208, 0.6386], ["O", 0.9642, 0.2094, 0.882], ["O", 0.6518, 0.1057, 0.7834], ["Ga", 0.5905, 0.6203, 0.7241], ["O", 0.9906, 0.9409, 0.7433], ["Ga", 0.0132, 0.6733, 0.9447], ["O", 0.4892, 0.3274, 0.6822], ["O", 0.8269, 0.9845, 0.6897], ["O", 0.662, 0.1724, 0.6836], ["O", 0.6493, 0.3157, 0.9638], ["Ga", 0.9333, 0.807, 0.7723], ["O", 0.4897, 0.8189, 0.6829], ["Ga", 0.7632, 0.1558, 0.8775], ["O", 0.8264, 0.5071, 0.6838], ["La", 0.6124, 0.5014, 0.8351], ["Ga", 0.6482, 0.9964, 0.6891], ["O", 0.4683, 0.7876, 0.774], ["O", 0.0988, 0.9135, 0.7976], ["O", 0.6507, 0.3648, 0.7971], ["Ga", 0.2906, 0.0448, 0.785], ["O", 0.4948, 0.3061, 0.9151], ["O", 0.3647, 0.9992, 0.6852], ["O", 0.7849, 0.2992, 0.9036], ["Ga", 0.8438, 0.0013, 0.9497], ["O", 0.5228, 0.554, 0.7937], ["O", 0.3381, 0.6754, 0.6374], ["Ga", 0.6191, 0.7566, 0.7899], ["O", 0.2766, 0.8565, 0.8687], ["O", 0.9946, 0.3353, 0.6866], ["O", 0.1663, 0.6702, 0.6837], ["Ga", 0.6573, 0.4851, 0.6639], ["O", 0.3896, 0.3775, 0.8556], ["Ga", 0.3027, 0.6039, 0.7615], ["O", 0.9948, 0.5075, 0.965], ["O", 0.4093, 0.0655, 0.8173], ["Ga", 0.1483, 0.9857, 0.937], ["O", 0.0062, 0.9976, 0.9653], ["Ga", 0.4076, 0.4147, 0.7657], ["La", 0.18, 0.003, 0.7071], ["Ga", 0.8201, 0.2234, 0.7623], ["O", 0.151, 0.1261, 0.9119], ["O", 0.7883, 0.339, 0.7364], ["O", 0.0146, 0.5137, 0.6389], ["O", 0.8859, 0.6147, 0.7685], ["Ga", 0.9688, 0.9615, 0.8253], ["O", 0.9767, 0.8122, 0.6841], ["Ga", 0.9805, 0.0388, 0.8869], ["O", 0.2894, 0.4434, 0.9126], ["O", 0.5052, 0.5048, 0.6377], ["O", 0.8149, 0.8085, 0.8028], ["O", 0.9384, 0.3685, 0.7884], ["Ga", 0.3217, 0.3249, 0.6653], ["O", 0.7062, 0.7762, 0.749], ["Ga", 0.8265, 0.3414, 0.6944], ["O", 0.9797, 0.9963, 0.6393], ["La", 0.3348, 0.1211, 0.8714], ["O", 0.8426, 0.6572, 0.9643], ["O", 0.0816, 0.9769, 0.8591], ["O", 0.6679, 0.8137, 0.639], ["La", 0.3246, 0.7762, 0.8258], ["O", 0.1028, 0.6246, 0.9137], ["Ga", 0.6651, 0.366, 0.8928], ["O", 0.1528, 0.1832, 0.6853], ["Ga", 0.0006, 0.6662, 0.6649], ["O", 0.4867, 0.0001, 0.638], ["Ga", 0.4877, 0.1691, 0.9446], ["O", 0.7757, 0.206, 0.8385], ["O", 0.0309, 0.5987, 0.829], ["O", 0.3377, 0.1782, 0.6384], ["Ga", 0.336, 0.346, 0.9403], ["O", 0.8256, 0.9343, 0.9132], ["La", 0.6963, 0.6714, 0.9257], ["O", 0.7558, 0.5621, 0.8851], ["O", 0.8239, 0.6611, 0.6387], ["Ga", 0.8378, 0.8346, 0.6628], ["Ga", 0.1061, 0.2128, 0.7739], ["O", 0.6798, 0.8378, 0.964], ["O", 0.1894, 0.6684, 0.7762], ["Ga", 0.497, 0.1651, 0.6625], ["Ga", 0.3307, 0.8341, 0.6634], ["O", 0.8445, 0.159, 0.6392], ["O", 0.3999, 0.5474, 0.7368], ["O", 0.4963, 0.4949, 0.9622], ["O", 0.3273, 0.4995, 0.6784], ["O", 0.3569, 0.9889, 0.7532], ["La", 0.029, 0.7194, 0.8727], ["O", 0.0384, 0.1473, 0.8111], ["O", 0.3258, 0.1747, 0.9641], ["O", 0.1638, 0.8392, 0.9644], ["O", 0.0005, 0.8102, 0.9189], ["O", 0.1757, 0.3288, 0.9639], ["Ga", 0.6403, 0.8496, 0.8636], ["Ga", 0.5166, 0.969, 0.7572], ["La", 0.0406, 0.3795, 0.9266], ["O", 0.6501, 0.3325, 0.6381], ["O", 0.3357, 0.018, 0.9201], ["O", 0.2804, 0.2061, 0.768], ["Ga", 0.3626, 0.5103, 0.8759], ["Ga", 0.7174, 0.4346, 0.7594], ["O", 0.4992, 0.0093, 0.9624], ["La", 0.0383, 0.3505, 0.8337], ["O", 0.2269, 0.4146, 0.7795]]}, "definitions": "The barrier for holes is the channel's valence edge less the insulator's, and that for electrons is the insulator's conduction edge less the channel's. By our own rule, the glass's valence edge passes over one filled level for every 20 anions, which in oxides usually puts it 0.2 to 0.7 eV under the highest, and with nitrogen can put it further. Its conduction edge passes over up to as many empty levels that are spread over fewer than ten atoms.", "run_times": ["r²SCAN and HSE06 on the channel's crystal (8 atoms): 8 s on 16 vCPUs (Intel Xeon).", "melt, quench and vibrations of the glass with PET-MAD, 6 runs (115 atoms): 2,805 to 3,115 s each on 4 vCPUs (AMD EPYC).", "r²SCAN relaxation of the glass in the DFT code, 6 runs (115 atoms): 160 to 260 s each on 16 vCPUs (AMD EPYC, Intel Xeon).", "levels of the glass in the DFT code, once with HSE06 and twice with dielectric-dependent PBE0, 6 runs (115 atoms): 448 to 508 s each on 16 vCPUs (AMD EPYC).", "melt and quench of the insulator on the channel with PET-MAD, 10 runs (290 atoms): 1,436 to 1,788 s each on 16 vCPUs (AMD EPYC).", "r²SCAN relaxation of the stack in the DFT code, 10 runs (386 atoms): 267 to 905 s each on 16 vCPUs (AMD EPYC, Intel Xeon)."]}